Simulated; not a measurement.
{"formula": "Ba3U2SnS9", "space_group": "P-3m1", "property": "relaxed structure and formation energy", "method": {"name": "r²SCAN+rVV10", "program": "dft", "known_error": "On compounds of Pa to Cm in our tests, with or without rVV10, it missed over 50 measured formation enthalpies by 0.07 to 0.08 eV per atom and 147 volumes by 2.2% on average. Its competing phases and elements may have used any of our builds. Put on one zero, their energies agreed within 0.13 meV per atom in nine of ten, but about one magnetic run in fifty ended in another state."}, "notes": ["A learned potential took the relaxation's first steps, and DFT finished it. No distortion of lower symmetry was looked for, except any that an order of spins or orbitals brings, so the crystal may be unstable against one.", "The values with spin–orbit coupling rest on a further run, with no atom moved and the spins started along c. All the others leave it out. With Pa to Cm we haven't tested the coupling's effect on the formation energy against measurement, and it can differ much between functionals and between programs.", "The hull is built from a list of measured and predicted phases of these elements, in the same method. Most of those were relaxed by a learned potential and then loosely by DFT, which in a few left the potential's cell as it was.", "In our tests the cohesive energies of Th to Cm missed by up to 1 eV per atom.", "A label such as Ba1 counts that element's sites, in the structure's order.", "The formation energy is relative to bcc Ba, α-U, grey Sn and orthorhombic S₈.", "Our list of phases has no other structure of this formula, so none was compared.", "A partly filled 5f shell has several states in r²SCAN, and a calculation can end in one that is up to 0.1 eV per atom above the lowest, with another gap and another ranking of the magnetic orders.", "The moments on uranium are the spins alone, without the orbital moment, which opposes the spin and is usually as large or larger. The real moments on uranium, and their order, may be quite different, or they may vanish.", "Uranium has no stable isotope, so this crystal is radioactive.", "With spin–orbit coupling a gap in r²SCAN+rVV10 is usually too narrow, so it needn't be nearer the real one than the gap without.", "r²SCAN+rVV10 can choose the wrong magnetic order, or give one to a crystal that really has none."], "structure": {"cell": {"a": 7.304, "c": 8.958}, "sites": [["Ba", "1a", 0, 0, 0], ["Ba", "2d", "1/3", "2/3", 0.3416], ["U", "2d", "1/3", "2/3", 0.8272], ["Sn", "1b", 0, 0, 0.5], ["S", "3e", 0.5, 0, 0], ["S", "6i", 0.1664, 0.8336, 0.6663]], "relaxed_in": "r²SCAN+rVV10", "before_relaxation": {"source": "a calculated one from the Alexandria database", "space_group": "P-3m1", "cell": {"a": 7.4, "c": 9.07}, "sites": [["Ba", "1a", 0, 0, 0], ["Ba", "2d", "1/3", "2/3", 0.3532], ["U", "2d", "1/3", "2/3", 0.8316], ["Sn", "1b", 0, 0, 0.5], ["S", "3e", 0.5, 0, 0], ["S", "6i", 0.1703, 0.8297, 0.6708]]}}, "values": {"formation_energy_eV_per_atom": -1.793, "energy_above_hull_meV_per_atom": 91, "cohesive_energy_eV_per_atom": 5.12, "band_gap_eV": 0.58, "gap_is_direct": false, "least_direct_gap_eV": 0.61, "density_g_per_cm3": 5.2, "volume_Å3_per_atom": 27.59, "magnetic_order": "antiferromagnetic", "kind_of_order_is_decided_in_this_method": true, "net_moment_μB_per_formula_unit": 0.0, "formation_energy_with_spin_orbit_eV_per_atom": -1.801, "band_gap_with_spin_orbit_eV": 0.4, "dimensions_of_bonding": 3, "is_polar": false, "nearest_neighbours_Å": {"U–S": 2.56, "Sn–S": 2.58, "Ba–S": 3.59}, "neighbours": {"Ba1": "12 S (6 at 3.65 and 6 at 3.66 Å) [BaS₁₂ cuboctahedron]", "Ba2": "12 S (3 at 3.59, 6 at 3.65 and 3 at 3.72 Å) [BaS₁₂ cuboctahedron]", "U": "6 S (3 at 2.56 and 3 at 2.62 Å) [US₆ octahedron]", "Sn": "6 S at 2.58 Å [SnS₆ octahedron]", "S1": "2 U at 2.62 Å (180° apart) and 4 Ba (2 at 3.65 and 2 at 3.72 Å)", "S2": "1 U at 2.56 Å, 1 Sn at 2.58 Å and 4 Ba (1 at 3.59, 2 at 3.65 and 1 at 3.66 Å)"}, "lowest_mixture_of_other_formulas": [{"formula": "BaU2S5", "space_group": "P2_1/c", "share_of_atoms": 0.533, "formation_energy_eV_per_atom": -2.038, "structure_is_from": "the Materials Project"}, {"formula": "Ba2SnS4", "space_group": "P2_1/c", "share_of_atoms": 0.467, "formation_energy_eV_per_atom": -1.707, "structure_is_from": "the Materials Project"}], "energy_above_that_mixture_meV_per_atom": 91}, "notes_on_the_results": {"notes": ["Through its 12 S, Ba1 shares faces with 6 Ba, 6 U and 2 Sn, and corners with 12 Ba. Through its 12 S, Ba2 shares faces with 6 Ba, 5 U and 3 Sn, and corners with 12 Ba. Through its 6 S, U shares faces with 8 Ba, and corners with 3 U (U–S–U 180°) and 3 Sn. Through its 6 S, Sn shares faces with 8 Ba, and corners with 6 U.", "Against the structure on which the magnetic orders were first compared, the lowest one's relaxation shifts atoms by up to 0.13 Å.", "The band gap is indirect, from a point near k = (0, 0.24, 0.41) to M. The least direct gap lies at a point near k = (0.03, 0.24, 0.46). r²SCAN puts the filled 5f levels of uranium too high and the empty ones too low, so the real gap may be much wider than r²SCAN's. Here k is in the reciprocal axes of the conventional cell.", "Spin–orbit coupling changes the gap by at most a third, and on average narrows the direct gaps by under a third of the least one, so the bands are taken not to be inverted by it."]}, "run_times": {"relaxation_and_ground_state": ["The learned potential PET-OMat, first guess at the structure, which DFT may not use (15 atoms): 14 s on 4 vCPUs (AMD EPYC).", "r²SCAN+rVV10 single point, 2 runs (15 atoms): 21 s (100 k-points, light settings) and 29 s (18 k-points, spin-polarised) on 4 vCPUs (Intel Xeon).", "r²SCAN+rVV10 single point, 8 runs (spin-polarised): from 18 s (15 atoms, 100 k-points, light settings) to 1.8 min (60 atoms, 48 k-points, light settings) on 16 vCPUs (Intel Xeon), summing to 6.7 min.", "r²SCAN+rVV10 relaxation, 3 runs (15 atoms, spin-polarised): from 2.1 min (5×5×5 k-mesh, 4 steps) to 4.6 min (4×4×4 k-mesh, 11 steps) on 16 vCPUs (Intel Xeon), summing to 10 min.", "r²SCAN+rVV10 single point, 5 runs (spin-polarised): from 15 s (15 atoms, 100 k-points, light settings) to 50 s (15 atoms, 288 k-points) on 16 vCPUs (Intel Xeon), summing to 2.8 min.", "r²SCAN+rVV10 single point with band energies, 4 runs (15 atoms, spin-polarised): from 22 s (36 k-points, bands at 11 k-points) to 53 s (5×5×5 k-mesh, bands at 40 k-points) on 16 vCPUs (Intel Xeon), summing to 2.2 min.", "r²SCAN+rVV10+SOC single point with band energies, 2 runs (15 atoms, 36 k-points): 38 s (bands at 11 k-points) and 49 s (with a search for the band edges over many further k-points) on 16 vCPUs (Intel Xeon).", "Together these used 6.3 vCPU-hours."]}}